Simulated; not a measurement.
{"formula": "NiMnTe", "space_group": "F-43m", "property": "Bader charges", "method": {"name": "r²SCAN, with Bader's analysis of the density", "program": "our DFT code", "known_error": "In our tests on over 100 crystals, our DFT code's and VASP's mean charges of an element differed by 0.01 e in the median, and by about 0.3 e at most, in perchlorates, where our DFT code's match a calculation with all the electrons."}, "notes": ["A Bader charge is not an oxidation state: in a salt it's usually smaller, and in an alloy it also counts how the atoms share the space.", "Our own script averages the atoms' charges, and gives any maximum of the density on a bond between two like atoms of a non-metal or metalloid to those atoms.", "Electrons between the atoms, as in an electride, count as an atom's unless the density has a maximum there.", "The values leave out spin–orbit coupling.", "The remaining notes are on the crystal's structure and ground state.", "r²SCAN can give a metal moments that are too large, or that the real one lacks, and can choose the wrong order.", "r²SCAN's large moments on Mn made several metals' volumes over 5% too large in our tests."], "caution": "The crystal's structure or ground state is in some doubt; see the notes after the results.", "structure": {"cell": {"a": 5.99}, "sites": [["Ni", "4a", 0, 0, 0], ["Mn", "4c", 0.25, 0.25, 0.25], ["Te", "4d", 0.75, 0.75, 0.75]], "relaxed_in": "r²SCAN", "starting_structure": "a calculated one from the Alexandria database"}, "values": {"mean_charges_e": {"Ni": -0.35, "Mn": 0.87, "Te": -0.52}, "mean_basin_volumes_Å3": {"Ni": 13.9, "Mn": 12.9, "Te": 27.0}}, "ground_state": {"method": "r²SCAN", "program": "our DFT code", "energy_above_hull_meV_per_atom": 80, "magnetic_order": "ferromagnetic", "kind_of_order_is_decided_in_this_method": false}, "notes_on_the_results": {"notes": ["The remaining notes are on the crystal's structure and ground state.", "The magnetic order is undecided, since the lowest states are too close to rank with confidence.", "The ground state's bands, in r²SCAN, touch or overlap only slightly, and that functional can close a real gap."]}, "run_times": {"this_property": ["Our DFT code, r²SCAN single point with Bader charges (3 atoms, 16×16×16 k-mesh, spin-polarised): 77 s on 4 vCPUs (Intel Xeon)."]}}